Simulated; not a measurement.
{"formula": "V2H", "space_group": "I4_1/amd", "property": "Bader charges", "method": {"name": "r²SCAN, with Bader's analysis of the density", "program": "our DFT code", "known_error": "In our tests on over 100 crystals, our DFT code's and VASP's mean charges of an element differed by 0.01 e in the median, and by about 0.3 e at most, in perchlorates, where our DFT code's match a calculation with all the electrons."}, "notes": ["A Bader charge is not an oxidation state: in a salt it's usually smaller, and in an alloy it also counts how the atoms share the space.", "Our own script averages the atoms' charges, and gives any maximum of the density on a bond between two like atoms of a non-metal or metalloid to those atoms.", "Electrons between the atoms, as in an electride, count as an atom's unless the density has a maximum there.", "The remaining notes are on the crystal's structure and ground state.", "A real form can lie above another if it is made at high pressure or temperature. DFT can also misrank two forms, as r²SCAN puts rutile above anatase, and hcp Co above bcc."], "caution": "The crystal's structure or ground state is in some doubt; see the notes after the results.", "values": {"mean_charges_e": {"V": 0.36, "H": -0.71}, "mean_basin_volumes_Å3": {"V": 12.0, "H": 4.5}}, "structure": {"origin_choice": 2, "cell": {"a": 5.855, "c": 6.645}, "sites": [["V", "16h", 0, 0.0019, 0.7318], ["H", "8c", 0, 0, 0]], "relaxed_in": "r²SCAN", "starting_structure": "a calculated one from the Materials Project"}, "ground_state": {"method": "r²SCAN", "program": "our DFT code", "energy_above_hull_meV_per_atom": 9, "magnetic_order": "none"}, "notes_on_the_results": {"notes": ["The remaining notes are on the crystal's structure and ground state.", "The crystal lies 9 meV per atom above another structure of this formula, one built by analogy with a form of Ta₂H, in space group C222."]}, "run_times": {"this_property": ["Our DFT code, r²SCAN single point with Bader charges (12 atoms, 720 k-points): 29 s on 4 vCPUs (AMD EPYC)."]}}